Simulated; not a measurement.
{"formula": "MgSiO3", "space_group": "Cmcm", "property": "band gap under pressure", "method": {"name": "r²SCAN, from cells of slightly less and more volume with the shape and atoms relaxed, at 0 K", "program": "dft", "known_error": "In our tests of r²SCAN on nine mostly stiff crystals without moments, the gap's dE/d ln V was on average 1.0 eV from the measured one and its dE/dP 7 meV per GPa, though a soft crystal's error per GPa can be many times that."}, "notes": ["The remaining notes are on the crystal's structure and ground state.", "The gap in r²SCAN is typically 20 to 30% too narrow, by our tests."], "values": {"gap_slope_with_pressure_meV_per_GPa": 59.2, "gap_slope_with_log_volume_eV": -13.2, "least_direct_gap_slope_with_log_volume_eV": -13.2, "hydrostatic_bulk_modulus_GPa": 223}, "measured": ["Measured: bulk modulus 248 GPa (post-perovskite, zero-pressure value from equation-of-state fit to high-pressure data, laser-heated diamond anvil cell).", "Measured: bulk modulus 205.4 GPa (post-perovskite, zero-pressure value from equation-of-state fit to high-pressure data, laser-heated diamond anvil cell)."], "structure": {"cell": {"a": 2.685, "b": 9.093, "c": 6.656}, "sites": [["Mg", "4c", 0, 0.2601, 0.25], ["Si", "4a", 0, 0, 0], ["O", "4c", 0, 0.9272, 0.25], ["O", "8f", 0, 0.3739, 0.5557]], "relaxed_in": "r²SCAN", "starting_structure": "a calculated one from the Materials Project"}, "ground_state": {"method": "r²SCAN", "program": "dft", "energy_above_hull_meV_per_atom": 246, "band_gap_eV": 6.02, "magnetic_order": "none"}, "notes_on_the_results": {"notes": ["With 2% less and more volume (steps of 0.02 in ln V), and the shape and atoms relaxed, the pressure changes by +4.66 and −4.25 GPa, which is a bulk modulus of 223 GPa. Each 1% of volume changes a by 0.29%, b by 0.40% and c by 0.31%.", "The r²SCAN gap changes by +264 meV when squeezed and by −264 meV when stretched, so dE/d ln V is −13.20 eV and dE/dP is 59.2 meV per GPa.", "The gap stays direct, so the least direct gap has nearly the same slope.", "The remaining notes are on the crystal's structure and ground state.", "The crystal lies 246 meV per atom above another structure of this formula, a measured one (COD 1548551) in space group P2_1/c."]}, "run_times": {"this_property": ["r²SCAN relaxation in a fixed cell, 6 runs (10 atoms, 450 k-points): from 7 s (3 steps) to 13 s (5 steps) on 16 vCPUs (AMD EPYC), summing to 55 s.", "r²SCAN single point with band energies, 3 runs (10 atoms, 120 k-points, bands at 82 k-points): 7 to 8 s each on 4 vCPUs (AMD EPYC), summing to 22 s.", "Together these used 16 vCPU-minutes."]}}